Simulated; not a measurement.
{"formula": "La2Au4GaSn3", "space_group": "P-4m2", "property": "relaxed structure and formation energy", "method": {"name": "r²SCAN", "program": "our DFT code", "known_error": "On alloys and other crystals with few anions or none in our tests, it missed measured formation enthalpies by 0.05 eV per atom and volumes by 1.5% on average. Its competing phases and elements may have used any of our builds. Put on one zero, their energies agreed within 0.13 meV per atom in nine of ten, but about one magnetic run in fifty ended in another state."}, "notes": ["A learned potential took the relaxation's first steps, and DFT finished it. No distortion of lower symmetry was looked for, except any that an order of spins or orbitals brings, so the crystal may be unstable against one.", "The values with spin–orbit coupling rest on a further run, with no atom moved. All the others leave it out. In our tests on six compounds, our DFT code and VASP differed by 0.01 eV per atom on average in the coupling's effect on the formation energy.", "The hull is built from a list of measured and predicted phases of these elements, in the same method. Most of those were relaxed by a learned potential and then loosely by DFT, which in a few left the potential's cell as it was.", "In our tests the cohesive energies of 22 transition metals missed by 0.4 eV per atom on average, and a compound carries its elements' errors in proportion.", "The states at the Fermi level are averaged over about 0.1 eV.", "A label such as Au1 counts that element's sites, in the structure's order.", "The formation energy is relative to double hcp La, fcc Au, α-Ga and grey Sn.", "Our list of phases has no other structure of this formula, so none was compared.", "r²SCAN puts grey tin, the reference for Sn, about 0.1 eV per atom too far below white tin, the metal (against the real difference in Mehl et al., arXiv:2010.07168). So a metal's formation energy can be about 0.1 eV too high for each Sn atom, as our fit to measured intermetallics also finds, with a wide scatter. That changes its energy above the hull only where elemental Sn is a competing phase."], "structure": {"cell": {"a": 4.611, "c": 11.057}, "sites": [["La", "2g", 0, 0.5, 0.2472], ["Au", "1a", 0, 0, 0], ["Au", "1b", 0.5, 0.5, 0], ["Au", "2g", 0, 0.5, 0.6254], ["Ga", "1c", 0.5, 0.5, 0.5], ["Sn", "1d", 0, 0, 0.5], ["Sn", "2g", 0, 0.5, 0.8652]], "relaxed_in": "r²SCAN", "before_relaxation": {"source": "a calculated one from the Alexandria database", "space_group": "P-4m2", "cell": {"a": 4.644, "c": 11.186}, "sites": [["La", "2g", 0, 0.5, 0.246], ["Au", "1a", 0, 0, 0], ["Au", "1b", 0.5, 0.5, 0], ["Au", "2g", 0, 0.5, 0.6274], ["Ga", "1c", 0.5, 0.5, 0.5], ["Sn", "1d", 0, 0, 0.5], ["Sn", "2g", 0, 0.5, 0.8652]]}}, "values": {"formation_energy_eV_per_atom": -0.687, "energy_above_hull_meV_per_atom": 10, "cohesive_energy_eV_per_atom": 4.1, "band_gap_eV": 0.0, "states_at_fermi_level_per_eV_per_atom": 0.36, "unenhanced_sommerfeld_coefficient_mJ_per_K2_per_mol_of_atoms": 0.84, "density_g_per_cm3": 10.53, "volume_Å3_per_atom": 23.51, "magnetic_order": "none", "formation_energy_with_spin_orbit_eV_per_atom": -0.705, "band_gap_with_spin_orbit_eV": 0.0, "states_at_fermi_level_with_spin_orbit_per_eV_per_atom": 0.36, "dimensions_of_bonding": 3, "is_polar": false, "nearest_neighbours_Å": {"Au–Sn": 2.65, "Au–Ga": 2.69, "La–Sn": 3.49}, "neighbours": {"La": "6 Sn (4 at 3.49 and 2 at 3.62 Å), 8 Au (4 at 3.55 and 4 at 3.58 Å) and 2 Ga at 3.62 Å [1 more Sn at 4.22 Å]", "Au1 and Au2": "4 Sn at 2.75 Å, 4 Au at 3.26 Å and 4 La at 3.58 Å", "Au3": "3 Sn (1 at 2.65 and 2 at 2.69 Å), 2 Ga at 2.69 Å and 4 La at 3.55 Å", "Ga": "4 Au at 2.69 Å, 4 Sn at 3.26 Å and 4 La at 3.62 Å [distorted cuboctahedron]", "Sn1": "4 Au at 2.69 Å, 4 Ga at 3.26 Å and 4 La at 3.62 Å", "Sn2": "5 Au (1 at 2.65 and 4 at 2.75 Å) and 4 La at 3.49 Å"}, "lowest_mixture_of_other_formulas": [{"formula": "LaAu2Sn2", "space_group": "P2_1/m", "share_of_atoms": 0.5, "formation_energy_eV_per_atom": -0.669, "structure_is_from": "our own calculations"}, {"formula": "LaAu2GaSn", "space_group": "P4/nmm", "share_of_atoms": 0.5, "formation_energy_eV_per_atom": -0.724, "structure_is_from": "OQMD"}], "energy_above_that_mixture_meV_per_atom": 10}, "notes_on_the_results": {"notes": ["No lower state came from starting with parallel or opposed spins."]}, "run_times": {"relaxation_and_ground_state": ["The learned potential PET-MAD, first guess at the structure, which DFT may not use (10 atoms): 19 s on 4 vCPUs (AMD EPYC).", "Our DFT code, r²SCAN single point, 9 runs: from 15 s (10 atoms, 128 k-points, light settings) to 55 s (20 atoms, 64 k-points, spin-polarised, light settings) on 4 vCPUs (AMD EPYC), summing to 4.5 min.", "Our DFT code, r²SCAN single point, 2 runs (20 atoms, 64 k-points, spin-polarised, light settings): 21 to 25 s each on 16 vCPUs (AMD EPYC).", "Our DFT code, r²SCAN relaxation (10 atoms, 192 k-points, 4 steps): 14 s on 16 vCPUs (AMD EPYC).", "Our DFT code, r²SCAN single point with band energies (10 atoms, 196 k-points, bands at 111 k-points): 18 s on 16 vCPUs (AMD EPYC).", "Our DFT code, r²SCAN single point with density of states (10 atoms, 147 k-points, 1,176-point k-mesh for the density of states): 17 s on 16 vCPUs (AMD EPYC).", "Our DFT code, r²SCAN+SOC single point with density of states (10 atoms, 147 k-points, 1,176-point k-mesh for the density of states): 60 s on 16 vCPUs (AMD EPYC).", "Together these used 61 vCPU-minutes."]}}